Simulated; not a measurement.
{"material": "amorphous SiO₂/largely crystalline HfO₂ with an oxide layer of 75% B and 25% P", "family": "dipole layers between amorphous silica and largely crystalline hafnia", "design": {"dopant": "P", "codopant": "B", "share": 75}, "added_cations_1e14_per_cm2": {"B": 5.44, "P": 1.81}, "method": "Learned potentials made this structure. NEP89 quenched the two films, and PET-MAD relaxed them, and then, with every mass set to 25 u, melted the middle of the stack at 5000 K, held it at 3200 K for 4.5 ps, cooled it to 1400 K in 9 ps and then to 100 K, and relaxed it. r²SCAN at 500 eV (PAW, Γ point, dipole correction) then relaxed it for up to 12 steps, towards 0.12 eV/Å. Atoms tagged 0 stayed where the potentials put them, and those tagged 2 moved as one body. The undoped stacks' and crystalline oxides' values were calculated beforehand in the DFT code, with the same PAW files. A threshold shift is the vacuum step of a blank, which is the same stack with a layer of HfO₂, less this stack's. In trials with P alone, no chain of bonds joined the silica to the hafnia in 3 of 16 cells. The shift of such a cell is that of two separate faces with the oxide between them, and not of a bonded gate stack.", "check_against_measurements": "This method missed its check: for six elements, differences between mean shifts were 0.32 V off, where 0.25 was allowed and predicting no change gives 0.44. That supports a large change's direction, and not its size. The other quantities are unchecked. No measured shift was compared for B. No measured shift was compared for P.", "limits": "There is no silicon channel, gate metal or fixed charge, and the layer was put at the interface by hand. The potentials have no explicit long-range electrostatics. PET-MAD's energies favour large dipoles more than r²SCAN's do, so it probably exaggerates differences between layers. The slab's free faces can set its gap. The melt's height is fixed by an assumed volume for each oxide, which the added thickness mostly repeats.", "note": "This is one small glass. Its step scatters from glass to glass by 0.6 to 1.2 V, depending on the layer, so only the mean of many is a prediction. A state's shares are as the DFT code divides it among the atoms, and another division would give other shares.", "zero_of_the_shifts": "The blank only adds HfO₂ to HfO₂, which should shift nothing, yet its vacuum step lies 0.26 ± 0.05 V from that of the stack with no layer, for an unknown cause. So the zero of these shifts is unsure by about that much, and those from the blank were mostly more negative than the measured ones.", "threshold_shift_of_all_cells_V": {"mean": -0.31, "standard_error": 0.099, "cells": 124, "mean_from_the_stack_with_no_layer": -0.061}, "left_out_of_the_mean_because": "the gap was under 0.2 eV", "r2SCAN": {"vacuum_step_hafnia_less_silica_eV": -4.59, "slab_gap_eV": 0.007, "highest_filled_state_shares": {"O": 0.97, "Si": 0.03, "Hf": 0.01, "P": 0.0, "B": 0.0}, "lowest_empty_state_shares": {"O": 0.45, "Si": 0.0, "Hf": 0.55, "P": 0.0, "B": 0.01}, "threshold_shift_V": 2.646, "largest_force_left_eV_per_angstrom": 0.402, "dopants": {"B": {"effective_coordination_number": 2.95, "oxygen_bond_angstrom": 1.365, "share_of_its_oxygens_on_Si": 0.2, "share_of_its_oxygens_on_Hf": 0.6}, "P": {"effective_coordination_number": 4.0, "oxygen_bond_angstrom": 1.534, "share_of_its_oxygens_on_Si": 0.38, "share_of_its_oxygens_on_Hf": 0.62}}, "Si_O_Si_bridges": 45, "oxygens_on_one_Si": 7, "O_O_bonds": 0}, "structure_from_the_learned_potentials": {"cell_angstrom": [10.5, 10.5, 29.0], "elements": "O O O O O Si Si O Si Si Si Si O O O O O O Si O O O Si O Si Si O Si Si O O O O O O Si O O O O Si O O O O Si Si Si O O O Si Si Si O O O O O O O Si O O O Si O O Si Si O O Hf Hf O Hf Hf O Hf O O O O O Hf O O O O Hf O O Hf Hf Hf Hf Hf O Hf O O Hf Hf O O O O O O O O Hf O O Hf O Hf O O O O O Hf O O Hf O O O O O Hf O O O O Hf O Hf O O O Hf O O P O O O B B O O O B B O O O O O O B O P B", "tags": "1110001010101101001111000100110001011100111010110101001111011100011100002121211222111211111221211111222121112222222222212111111221222111211212221111111111111111111111", "positions_angstrom": [[6.835, 10.011, 11.097], [1.396, 7.695, 9.999], [0.358, 8.703, 12.776], [3.056, 2.138, 5.289], [9.836, 2.84, 7.582], [6.588, 8.017, 8.539], [0.437, 7.174, 13.28], [6.633, 6.939, 7.335], [2.816, 8.208, 9.364], [5.746, 5.693, 6.847], [7.416, 3.575, 12.686], [9.728, 3.36, 6.028], [9.553, 9.418, 10.437], [3.492, 1.856, 14.248], [7.892, 8.933, 8.384], [10.309, 0.708, 12.095], [4.562, 0.267, 6.456], [6.863, 2.815, 7.522], [8.928, 6.128, 11.451], [4.943, 0.923, 12.278], [8.014, 3.242, 14.163], [6.212, 7.333, 9.987], [1.737, 2.535, 6.123], [1.404, 1.349, 7.199], [3.181, 6.99, 6.702], [0.128, 7.02, 9.2], [0.522, 5.616, 8.531], [4.098, 9.515, 7.323], [9.794, 9.705, 12.042], [5.727, 8.174, 12.449], [2.936, 9.624, 8.475], [5.341, 8.984, 8.212], [10.031, 4.957, 6.153], [7.181, 7.161, 17.76], [1.696, 6.51, 6.301], [0.816, 1.745, 11.387], [3.804, 8.26, 10.645], [4.531, 5.916, 11.617], [3.284, 7.019, 8.337], [5.412, 4.876, 8.208], [7.221, 8.761, 12.127], [0.551, 1.758, 9.766], [8.283, 4.668, 11.817], [1.871, 3.975, 6.891], [7.267, 2.144, 11.917], [6.883, 3.196, 5.927], [4.5, 4.618, 12.566], [3.619, 1.795, 12.566], [3.531, 8.483, 6.2], [4.873, 1.223, 16.408], [0.426, 2.668, 5.167], [5.055, 7.397, 11.161], [5.512, 3.273, 8.322], [0.095, 1.511, 8.155], [10.294, 8.263, 8.195], [9.239, 6.536, 9.92], [3.801, 3.294, 11.986], [10.409, 6.224, 12.102], [6.562, 4.777, 5.798], [5.838, 1.437, 9.788], [8.406, 9.574, 12.924], [9.333, 9.429, 8.8], [9.449, 0.382, 8.057], [4.343, 6.039, 6.122], [8.344, 2.953, 5.32], [6.259, 1.005, 11.327], [5.557, 2.886, 9.912], [8.002, 7.33, 11.986], [0.892, 5.282, 6.993], [4.426, 1.811, 6.08], [4.299, 2.592, 7.503], [5.72, 2.302, 5.232], [7.395, 1.888, 23.403], [0.332, 3.217, 19.697], [2.142, 0.744, 23.822], [0.281, 8.196, 19.721], [3.894, 1.895, 23.402], [5.669, 7.115, 19.927], [5.517, 0.542, 18.42], [2.139, 5.998, 23.83], [0.391, 3.148, 21.824], [9.142, 8.438, 23.772], [3.994, 4.483, 18.204], [7.05, 9.471, 18.02], [4.022, 3.135, 19.768], [5.646, 0.744, 23.826], [8.613, 1.924, 16.059], [7.315, 4.623, 18.185], [2.183, 4.104, 20.092], [7.39, 3.131, 19.62], [9.102, 4.276, 20.186], [0.389, 5.673, 22.016], [3.89, 7.148, 23.4], [2.065, 0.27, 18.27], [9.142, 9.806, 22.294], [5.641, 5.754, 18.509], [7.477, 8.329, 19.73], [5.699, 4.41, 20.133], [9.199, 5.493, 18.019], [1.996, 8.336, 16.361], [9.14, 5.996, 23.833], [0.391, 1.891, 23.403], [5.643, 9.809, 22.297], [5.75, 1.922, 19.908], [5.642, 6.0, 23.83], [5.594, 9.659, 20.096], [4.08, 7.004, 17.844], [3.617, 1.461, 18.824], [7.394, 0.423, 22.005], [5.641, 3.186, 23.777], [9.143, 3.183, 23.786], [2.141, 9.812, 22.294], [2.138, 8.439, 23.766], [0.391, 8.399, 21.813], [7.392, 7.145, 23.402], [0.391, 0.426, 22.008], [9.141, 4.555, 22.311], [7.401, 3.146, 21.824], [5.638, 8.44, 23.772], [0.529, 9.308, 17.945], [3.892, 8.4, 21.814], [9.163, 2.751, 18.3], [2.27, 5.663, 18.077], [2.158, 7.008, 19.608], [2.168, 9.545, 20.061], [4.04, 8.448, 16.159], [9.314, 5.168, 16.09], [7.396, 8.395, 21.816], [3.891, 5.672, 22.017], [3.956, 9.563, 18.016], [3.895, 0.426, 22.01], [5.642, 4.56, 22.308], [2.144, 3.186, 23.778], [7.213, 1.699, 17.988], [0.878, 1.453, 19.195], [0.533, 4.61, 18.233], [0.39, 7.147, 23.4], [9.114, 6.984, 19.505], [3.889, 8.269, 19.681], [9.14, 0.739, 23.824], [0.447, 7.02, 17.648], [7.394, 5.672, 22.016], [2.139, 4.559, 22.306], [3.894, 3.148, 21.82], [10.184, 2.333, 14.34], [2.914, 6.005, 14.651], [9.157, 9.444, 20.161], [3.491, 4.814, 13.875], [4.115, 6.905, 14.909], [8.938, 2.507, 14.861], [9.998, 5.496, 14.968], [0.595, 3.146, 12.255], [5.991, 4.263, 13.032], [1.991, 6.795, 13.688], [0.151, 3.363, 13.54], [0.951, 8.218, 17.166], [2.376, 0.991, 16.36], [2.321, 1.233, 11.793], [3.808, 10.01, 14.93], [2.284, 5.538, 15.959], [0.147, 4.62, 14.107], [6.037, 8.502, 16.115], [6.796, 8.387, 17.187], [10.085, 6.843, 14.636], [3.664, 0.93, 15.507], [8.384, 2.09, 17.366]]}, "structure_after_r2SCAN": {"cell_angstrom": [10.5, 10.5, 29.0], "elements": "O O O O O Si Si O Si Si Si Si O O O O O O Si O O O Si O Si Si O Si Si O O O O O O Si O O O O Si O O O O Si Si Si O O O Si Si Si O O O O O O O Si O O O Si O O Si Si O O Hf Hf O Hf Hf O Hf O O O O O Hf O O O O Hf O O Hf Hf Hf Hf Hf O Hf O O Hf Hf O O O O O O O O Hf O O Hf O Hf O O O O O Hf O O Hf O O O O O Hf O O O O Hf O Hf O O O Hf O O P O O O B B O O O B B O O O O O O B O P B", "tags": "1110001010101101001111000100110001011100111010110101001111011100011100002121211222111211111221211111222121112222222222212111111221222111211212221111111111111111111111", "positions_angstrom": [[6.931, 10.17, 10.963], [1.386, 7.707, 9.959], [0.461, 8.844, 12.588], [3.056, 2.138, 5.289], [9.836, 2.84, 7.582], [6.588, 8.017, 8.539], [0.528, 7.291, 12.949], [6.633, 6.939, 7.335], [2.819, 8.221, 9.348], [5.746, 5.693, 6.847], [7.452, 3.549, 12.19], [9.728, 3.36, 6.028], [9.623, 9.501, 10.374], [3.778, 2.152, 13.743], [7.892, 8.933, 8.384], [10.338, 0.838, 12.081], [4.562, 0.267, 6.456], [6.863, 2.815, 7.522], [8.832, 6.301, 11.24], [5.004, 1.143, 11.661], [8.218, 3.249, 13.609], [6.226, 7.373, 9.987], [1.737, 2.535, 6.123], [1.404, 1.349, 7.199], [3.181, 6.99, 6.702], [0.135, 7.07, 9.101], [0.522, 5.616, 8.531], [4.098, 9.515, 7.323], [9.817, 9.838, 11.952], [5.766, 8.388, 12.4], [2.936, 9.624, 8.475], [5.341, 8.984, 8.212], [10.031, 4.957, 6.153], [7.345, 7.441, 17.239], [1.696, 6.51, 6.301], [0.828, 1.825, 11.29], [3.78, 8.318, 10.647], [4.643, 6.075, 11.612], [3.284, 7.019, 8.337], [5.412, 4.876, 8.208], [7.248, 9.0, 11.998], [0.529, 1.817, 9.714], [8.174, 4.846, 11.499], [1.871, 3.975, 6.891], [7.458, 2.173, 11.377], [6.883, 3.196, 5.927], [4.558, 4.64, 12.274], [3.724, 1.98, 12.025], [3.531, 8.483, 6.2], [5.066, 1.537, 15.918], [0.426, 2.668, 5.167], [5.099, 7.56, 11.148], [5.512, 3.273, 8.322], [0.095, 1.511, 8.155], [10.343, 8.328, 8.11], [9.169, 6.701, 9.725], [3.646, 3.53, 11.564], [10.336, 6.33, 11.882], [6.562, 4.777, 5.798], [6.079, 0.878, 9.017], [8.47, 9.69, 12.881], [9.331, 9.438, 8.752], [9.449, 0.382, 8.057], [4.343, 6.039, 6.122], [8.344, 2.953, 5.32], [6.274, 1.249, 10.565], [5.655, 2.921, 9.892], [8.013, 7.525, 11.868], [0.892, 5.282, 6.993], [4.426, 1.811, 6.08], [4.299, 2.592, 7.503], [5.72, 2.302, 5.232], [7.45, 2.324, 22.818], [0.291, 3.541, 19.109], [2.197, 1.18, 23.237], [0.366, 8.61, 19.115], [3.949, 2.33, 22.817], [5.755, 7.518, 19.345], [5.594, 0.892, 17.873], [2.194, 6.434, 23.245], [0.447, 3.584, 21.239], [9.197, 8.874, 23.186], [4.058, 4.828, 17.644], [7.077, 9.745, 17.438], [4.074, 3.507, 19.178], [5.702, 1.18, 23.24], [8.519, 1.996, 15.595], [7.299, 4.912, 17.644], [2.227, 4.495, 19.516], [7.517, 3.423, 19.087], [9.122, 4.792, 19.589], [0.445, 6.109, 21.43], [3.945, 7.584, 22.815], [2.151, 0.646, 17.629], [9.198, 10.241, 21.708], [5.687, 6.085, 17.96], [7.58, 8.691, 19.146], [5.71, 4.828, 19.61], [9.151, 5.822, 17.534], [2.073, 8.704, 15.768], [9.195, 6.432, 23.248], [0.446, 2.327, 22.818], [5.698, 10.245, 21.712], [5.787, 2.334, 19.337], [5.697, 6.436, 23.244], [5.645, 10.066, 19.553], [4.087, 7.352, 17.362], [3.687, 1.794, 18.291], [7.45, 0.859, 21.42], [5.696, 3.622, 23.192], [9.198, 3.618, 23.2], [2.196, 10.248, 21.709], [2.194, 8.875, 23.181], [0.446, 8.835, 21.228], [7.448, 7.581, 22.817], [0.446, 0.862, 21.422], [9.197, 4.991, 21.725], [7.456, 3.582, 21.239], [5.693, 8.876, 23.187], [0.6, 9.7, 17.339], [3.948, 8.836, 21.229], [9.22, 3.192, 17.646], [2.283, 5.989, 17.635], [2.209, 7.409, 19.149], [2.231, 9.966, 19.485], [4.114, 8.7, 15.572], [9.254, 5.374, 15.654], [7.452, 8.831, 21.23], [3.946, 6.108, 21.432], [4.039, 9.897, 17.436], [3.95, 0.862, 21.424], [5.697, 4.996, 21.722], [2.199, 3.621, 23.192], [7.432, 1.843, 17.668], [0.959, 1.855, 18.494], [0.53, 5.018, 17.748], [0.445, 7.583, 22.814], [9.206, 7.407, 18.994], [3.951, 8.646, 19.093], [9.196, 1.175, 23.238], [0.565, 7.419, 17.162], [7.449, 6.108, 21.431], [2.194, 4.994, 21.721], [3.949, 3.584, 21.235], [10.373, 2.543, 14.258], [2.996, 6.108, 14.247], [9.216, 9.868, 19.592], [3.62, 4.842, 13.677], [4.16, 7.064, 14.489], [9.033, 2.589, 14.451], [10.108, 5.683, 14.65], [0.653, 3.269, 12.085], [5.983, 4.057, 12.709], [2.096, 6.812, 13.212], [0.288, 3.523, 13.366], [1.042, 8.585, 16.589], [2.579, 1.336, 15.785], [2.333, 1.304, 11.598], [4.032, 10.31, 14.434], [2.316, 5.789, 15.581], [0.316, 4.797, 13.877], [6.11, 8.649, 15.573], [6.887, 8.634, 16.627], [10.293, 7.021, 14.386], [3.888, 1.243, 14.96], [8.471, 2.308, 16.878]]}, "run_times": ["melt and quench of 2 cells with the learned potential PET-MAD, 64 runs (166 atoms): 1,981 to 5,864 s each on 4 vCPUs (AMD EPYC, Intel Xeon).", "r²SCAN relaxation, 127 runs (166 atoms): 99 to 917 s each on 16 vCPUs (AMD EPYC, Intel Xeon).", "HSE06 single point, 4 runs (166 atoms): 399 to 1,049 s each on 16 vCPUs (AMD EPYC, Intel Xeon)."]}